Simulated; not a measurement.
{"formula": "BiScF6", "space_group": "R-3", "property": "lattice thermal conductivity", "of": {"temperature_K": 600}, "method": {"name": "the phonons' Boltzmann equation with three-phonon, four-phonon and isotope scattering, and wave-like tunnelling between branches, on forces from r²SCAN", "program": "The DFT code, phono3py 4.13 and FourPhonon 1.3, with our own scripts for the force constants", "known_error": "In our tests near 300 K, some in PBEsol, crystals that were too anharmonic for this method or had imaginary modes came out at 0.3 to 4 times the measured value."}, "notes": ["The crystal is taken as perfectly ordered, and any mixing of its elements on one kind of site, as in a solid solution, would usually lower the conductivity, and greatly if their masses differ widely.", "Wavevectors q are in the reciprocal axes of the conventional cell.", "The vibrations are calculated without spin–orbit coupling, which can shift them with such heavy atoms.", "The remaining notes are on the crystal's structure and ground state.", "Without spin–orbit coupling, the gap in r²SCAN of a compound of Pb, Bi or Po can be far wider than the real one, as it is in PbTe and Bi₂Te₃.", "With spin–orbit coupling a gap in r²SCAN is usually too narrow, so it needn't be nearer the real one than the gap without."], "caution": "Some of these results are doubtful; see the notes after them.", "structure": {"cell": {"a": 5.719, "c": 14.936}, "sites": [["Bi", "3a", 0, 0, 0], ["Sc", "3b", 0, 0, 0.5], ["F", "18f", 0.0215, 0.4123, 0.2451]], "relaxed_in": "r²SCAN", "starting_structure": "a calculated one from the Alexandria database"}, "values": {"conductivity_W_per_m_K": null}, "ground_state": {"method": "r²SCAN", "program": "dft", "energy_above_hull_meV_per_atom": 60, "magnetic_order": "none"}, "notes_on_the_results": {"notes": ["The conductivity isn't settled, since in displacements as large as thermal motion's at 600 K the cubic forces are 32.1% of the harmonic ones, and we trust force constants of the lattice at rest only up to 30%. The fitted force constants give no imaginary phonon.", "Its phonons' widths are on average 58.4% of their frequencies, counting none as over 100%, where we trust this perturbation theory only up to 8%. Without four-phonon scattering, whose calculated rates are unsure once they are so high, the mean width would be 29.9%. The solution itself came to 0.93 W/(m K), as a mean over directions. That and the figures below may be far off, and count as no values. In our tests, crystals that were too anharmonic mostly came out at 0.4 to 0.9 times their measured conductivities, but CuI at 4 times. The force constants were fitted to the forces in 170 randomly displaced supercells, with Born charges found by perturbation theory with r²SCAN.", "By direction, the solution came to 0.93 W/(m K) in the plane of a and b, and 0.95 along c.", "The heat capacity is 2.27 MJ/(m³ K). In displacements as large as classical thermal motion's, the cubic forces are 32% of the harmonic ones. The strongest bonds set that figure, which says little of a loosely held atom. Over all the modes, most of which carry little heat, the phonons' widths are on average 58.4% of their frequencies, and would be 29.9% without four-phonon scattering. Four-phonon collisions make 58% of the scattering of those that carry the heat.", "Half of the heat is carried by phonons below 201 cm⁻¹, and nine tenths below 430, in a spectrum that reaches 602. Half is carried by free paths of over 0.12 nm, in modes that hold 11% of the heat capacity. Half is carried by phonons that are faster than 1.9 km/s, and half by those that live longer than 0.06 ps. These medians follow whichever modes still carry the heat, so more scattering can raise them.", "By frequency, in steps of 100 cm⁻¹ from zero, the shares of the heat are 36, 14, 11, 23, 8 and 8%. By branch, counted from the lowest at each wavevector, the first 6 carry 11, 12, 9, 1, 2 and 2%, and the other 18 together 63%.", "These are the 8 modes with the largest shares of the heat on this mesh of 1,089 wavevectors, each with its number of equivalent wavevectors, its frequency, speed and lifetime, and their joint share: branch 3 at q = (1/11, 0, 0), ×6, 17 cm⁻¹, 3.0 km/s, 1.1 ps, 3.1%; branch 1 at q = (1/11, 0, 0), ×6, 10 cm⁻¹, 1.9 km/s, 1.6 ps, 1.8%; branch 2 at q = (1/11, 0, 0), ×6, 12 cm⁻¹, 2.5 km/s, 0.80 ps, 1.5%; branch 2 at q = (0, 1/11, 1/3), ×6, 15 cm⁻¹, 2.1 km/s, 0.67 ps, 0.9%; branch 2 at q = (5/11, −3/11, 4/3), ×6, 30 cm⁻¹, 3.7 km/s, 0.29 ps, 0.9%; branch 1 at q = (0, 1/11, 1/3), ×6, 13 cm⁻¹, 1.6 km/s, 0.76 ps, 0.6%; branch 2 at q = (1/11, 1/11, 1/3), ×6, 21 cm⁻¹, 2.4 km/s, 0.35 ps, 0.5%; branch 3 at q = (0, 0, 1/3), ×2, 21 cm⁻¹, 2.6 km/s, 0.48 ps, 0.5%. The modes nearest Γ also stand for the longer waves that the mesh misses, so their shares, and those of the lowest frequencies, depend on the mesh. The four-phonon rates are sampled at random, so the lifetime and share of a mode that is scattered mostly that way can be far off.", "It would be 18% higher without four-phonon scattering, the same with one isotope of each element, and the same by relaxation times, which treat every collision as resisting the flow. Tunnelling between modes gives 91% of it, or 0.85 W/(m K), which is left out of the shares of the heat above. In grains of 100 nm, whose walls scatter every phonon, it is 0.93 W/(m K), or 100% as much. That includes 0.85 W/(m K) of tunnelling, which was calculated again with the walls' scattering added to the modes' widths. Of the heat in those grains, tunnelling aside, half is carried below 203 cm⁻¹ and nine tenths below 430, and the lowest three branches carry 31%. With tunnelling, the conductivity within such a grain is 0.93 W/(m K) along a, 0.93 along b and 0.95 along c. Tunnelling isn't calculated again for the mean values without four-phonon scattering and with one isotope of each element, but is held at 0.85 W/(m K).", "By the fitted force constants, the lowest optical mode at Γ is 80 cm⁻¹, with 100% of its kinetic energy on F; and the lowest mode of the waves that double the cell, at q = (0, 1/2, 1), is 17 cm⁻¹, with 47% of its kinetic energy on Bi, 37% on F and 16% on Sc. Under 40 cm⁻¹ the fit can be off by tens of cm⁻¹, and can hide a weak instability. A mode can be low because its atoms are heavy, so these shares needn't show which atom is held most loosely.", "At 600 K its phonons are strongly damped. Heat then also shifts their frequencies, which is left out, and can change the value by a third or more.", "In its harmonic spectrum, by frozen waves, a mode at Γ or on the zone's boundary is too soft, beside the calculation's noise, to be sure of its frequency or that it's real."]}, "run_times": {"this_property": ["Drawing of randomly displaced supercells: 2 s on 4 vCPUs (AMD EPYC).", "r²SCAN single point, 174 runs: from 4 s (24 atoms, 2×2×2 k-mesh) to 42 s (40 atoms, 9 k-points) on 4 vCPUs, summing to 45 min.", "r²SCAN DFPT permittivity and Born charges with their ground state (8 atoms, 4×4×4 k-mesh, further k-points of its own for the field's response): 16 s on 4 vCPUs (Intel Xeon).", "phono3py and FourPhonon, phonon Boltzmann transport with three-phonon scattering and randomly sampled four-phonon processes, after a fit of force constants to given forces (8 atoms, 1,089 three-phonon q-points): 2.7 min on 16 vCPUs (Intel Xeon).", "Together these used 3.7 vCPU-hours."]}}